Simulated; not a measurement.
{"formula": "Rb2GdF6", "space_group": "P-62m", "property": "relaxed structure and formation energy", "method": {"name": "r²SCAN", "program": "dft", "known_error": "On oxides and halides in our tests, it missed measured formation enthalpies by 0.07 eV per atom and volumes by 1% on average. Its competing phases and elements may have used any of our builds. Put on one zero, their energies agreed within 0.13 meV per atom in nine of ten, but about one magnetic run in fifty ended in another state."}, "notes": ["A learned potential took the relaxation's first steps, and DFT finished it. No distortion of lower symmetry was looked for, except any that an order of spins or orbitals brings, so the crystal may be unstable against one.", "The hull is built from a list of measured and predicted phases of these elements, in the same method. Most of those were relaxed by a learned potential and then loosely by DFT, which in a few left the potential's cell as it was.", "The states at the Fermi level are averaged over about 0.1 eV.", "A label such as F1 counts that element's sites, in the structure's order.", "The formation energy is relative to bcc Rb, ferromagnetic hcp Gd and F₂ molecules.", "Without a U, r²SCAN can turn an insulating oxide or halide with moments into a metal.", "r²SCAN can choose the wrong magnetic order in a metal."], "caution": "Some of these results are doubtful; see the notes after them.", "values": {"formation_energy_eV_per_atom": -3.256, "energy_above_hull_meV_per_atom": 55, "cohesive_energy_eV_per_atom": 4.46, "band_gap_eV": 0.0, "states_at_fermi_level_per_eV_per_atom": 1.0, "unenhanced_sommerfeld_coefficient_mJ_per_K2_per_mol_of_atoms": 2.37, "density_g_per_cm3": 4.86, "volume_Å3_per_atom": 16.78, "magnetic_order": "ferromagnetic", "kind_of_order_is_decided_in_this_method": false, "net_moment_μB_per_formula_unit": 8.0, "dimensions_of_bonding": 3, "is_polar": false, "nearest_neighbours_Å": {"Gd–F": 2.3, "Rb–F": 2.77}, "neighbours": {"Rb": "9 F (3 at 2.77 and 6 at 2.94 Å)", "Gd": "9 F (3 at 2.30 and 6 at 2.38 Å) [GdF₉ tricapped trigonal prism]", "F1": "2 Gd at 2.38 Å (101° apart) and 2 Rb at 2.77 Å", "F2": "1 Gd at 2.30 Å and 4 Rb at 2.94 Å"}, "shortest_distances_of_other_pairs_Å": {"Rb–Rb": 3.67, "Gd–Gd": 3.67}, "lowest_mixture_of_other_formulas": [{"formula": "RbGdF4", "space_group": "Pnma", "share_of_atoms": 0.667, "formation_energy_eV_per_atom": -3.948, "structure_is_by_analogy": true}, {"formula": "RbF2", "space_group": "I4/mmm", "share_of_atoms": 0.333, "formation_energy_eV_per_atom": -2.038, "structure_is_from": "Alexandria"}], "energy_above_that_mixture_meV_per_atom": 55}, "structure": {"cell": {"a": 6.893, "c": 3.67}, "sites": [["Rb", "2c", "1/3", "2/3", 0], ["Gd", "1b", 0, 0, 0.5], ["F", "3f", 0.2205, 0, 0], ["F", "3g", 0.6663, 0, 0.5]], "relaxed_in": "r²SCAN", "before_relaxation": {"source": "a calculated one from the Alexandria database", "space_group": "P-62m", "cell": {"a": 6.986, "c": 3.737}, "sites": [["Rb", "2c", "1/3", "2/3", 0], ["Gd", "1b", 0, 0, 0.5], ["F", "3f", 0.2193, 0, 0], ["F", "3g", 0.6682, 0, 0.5]]}}, "notes_on_the_results": {"notes": ["Through its 9 F, Gd shares faces with 2 Gd. That count leaves out Rb.", "Another structure of this formula, one built by analogy with a form of Rb₂TbF₆, in space group C2/c, lies 12 meV per atom below the crystal. That structure has a formation energy of −3.268 eV per atom and 18.0 Å³ per atom, and is listed with 18 atoms in its primitive cell. On its own mesh of k-points, that structure's gap is 0.5 eV in r²SCAN (a full calculation may find another magnetic order, and a gap that differs by about 1 eV).", "The magnetic order is undecided, since the lowest states are too close to rank with confidence."]}, "run_times": {"relaxation_and_ground_state": ["The learned potential PET-OMat, first guess at the structure, which DFT may not use (9 atoms): 7 s on 4 vCPUs (AMD EPYC).", "r²SCAN single point, 11 runs (spin-polarised): from 15 s (9 atoms, 200 k-points, light settings) to 38 s (9 atoms, 686 k-points) on 4 vCPUs (Intel Xeon), summing to 4.0 min.", "r²SCAN single point, 10 runs (spin-polarised): from 10 s (18 atoms, 64 k-points, light settings) to 4.3 min (36 atoms, 256 k-points) on 16 vCPUs, summing to 8.8 min.", "r²SCAN relaxation, 3 runs (spin-polarised): from 23 s (9 atoms, 360 k-points, 6 steps) to 2.6 min (36 atoms, 75 k-points, 7 steps) on 16 vCPUs (Intel Xeon), summing to 4.2 min.", "r²SCAN single point with band energies, 2 runs (9 atoms, 1,024 k-points, spin-polarised): 21 s (bands at 148 k-points) and 23 s (bands at 11 k-points) on 16 vCPUs (Intel Xeon).", "Together these used 3.9 vCPU-hours."]}}